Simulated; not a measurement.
{"formula": "Cs2Sr2(CO3)3", "space_group": "I2_13", "property": "electronic permittivity and Born charges", "method": {"name": "HSE06 perturbation theory, with the ions held, on the structure from r²SCAN", "program": "dft", "known_error": "In our tests of HSE06 on 19 crystals without moments, the electronic permittivity was typically 2% from the measured one, and at worst 35% too low."}, "notes": ["The indices and the reflectance, at normal incidence, hold well below the gap and above the vibrations, and the polarisability is by Clausius and Mossotti's relation.", "Tensors have x along a and y in the plane of a and b, and a Born tensor is that of the atom at its site's listed position, with a row for each direction of the field. An element's sites are numbered in the structure's order.", "The structure's stability wasn't tested in HSE06.", "The remaining notes are on the crystal's structure and ground state.", "The gap in r²SCAN is typically 20 to 30% too narrow, by our tests."], "values": {"electronic_permittivity": 2.57, "refractive_index": 1.6, "principal_refractive_indices": [1.603, 1.603, 1.603], "birefringence": 0.0, "reflectance_below_the_gap": 0.054, "electronic_polarisability_Å3_per_formula_unit": 20.9, "electronic_permittivity_tensor": [[2.57, 0, 0], [0, 2.57, 0], [0, 0, 2.57]], "born_charges_e": [{"site": "Cs", "mean": 1.38, "tensor": [[1.38, 0.09, 0.06], [0.06, 1.38, 0.09], [0.09, 0.06, 1.38]]}, {"site": "Sr", "mean": 2.54, "tensor": [[2.54, -0.03, -0.06], [-0.06, 2.54, -0.03], [-0.03, -0.06, 2.54]]}, {"site": "C", "mean": 2.1, "tensor": [[2.91, 0, 0], [0, 0.34, -0.12], [0, -0.07, 3.04]]}, {"site": "O1", "mean": -1.56, "tensor": [[-2.49, 0, 0], [0, -0.94, 0.02], [0, -0.03, -1.26]]}, {"site": "O2", "mean": -1.57, "tensor": [[-0.93, 0.13, -0.03], [0.08, -2.2, 0.53], [-0.05, 0.6, -1.59]]}]}, "structure": {"cell": {"a": 10.058}, "sites": [["Cs", "8a", 0.305, 0.305, 0.305], ["Sr", "8a", 0.0468, 0.0468, 0.0468], ["C", "12b", 0.3448, 0, 0.25], ["O", "12b", 0.4732, 0, 0.25], ["O", "24c", -0.0037, 0.3612, 0.2818]], "relaxed_in": "r²SCAN", "starting_structure": "a calculated one from the Materials Project"}, "ground_state": {"method": "r²SCAN", "program": "dft", "energy_above_hull_meV_per_atom": 2, "magnetic_order": "none"}, "run_times": {"this_property": ["HSE06 single point (32 atoms, 2×2×2 k-mesh): 23 s on 16 vCPUs (AMD EPYC).", "HSE06 DFPT permittivity and Born charges with their ground state (32 atoms, 2×2×2 k-mesh, further k-points of its own for the field's response): 52 s on 32 vCPUs (AMD EPYC).", "Together these used 34 vCPU-minutes."]}}